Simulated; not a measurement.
{"material": "ScNi on β-Ga₂O₃(001)", "family": "contacts to zinc oxide and gallium oxide", "design": {"semiconductor": "beta-Ga2O3", "face": "(001)", "contact": "ScNi"}, "name": "ScNi on β-Ga₂O₃(001)", "semiconductor": "beta-Ga2O3", "semiconductor_face": "(001)", "contact": "ScNi", "contact_structure": "relaxed from COD 1523178", "contact_space_group": "Pm-3m", "spin": "none, so any magnetic order is left out", "terminating_element": null, "segregated_element": null, "method": "Periodic cells of alternating semiconductor and contact, each with two interfaces and its own orientation of the contact, which takes the strain. The learned potential PET-MAD chose each cell's endings and arrangement. The DFT code then relaxed all but the semiconductor's middle in r²SCAN (PAW, 480 eV). A barrier joins r²SCAN's Fermi level to the bulk's HSE06 band edges through the electrostatic potential in that middle. It and the interface energy are means of the cell's two interfaces. The interface energy is against the bulk semiconductor and the strained contact, whose strain energy is the learned potential's, at the chemical potentials given, which are in the middle of any range that is left free, and against the pure element for any added atoms. That with no reservoir has each cell at the potentials that favour it least, of those that the two crystals allow. A relaxation has settled once its forces are under 0.12 eV/Å and the next step promises under 0.03 eV, or once they are under 0.35 eV/Å and two steps have gained under 0.03 eV.", "check_against_measurements": {"summary": "This method failed its comparison with measurements on such contacts. Against published electron barriers of 28 contacts on ZnO and β-Ga₂O₃, it was 0.57 eV off (root mean square), and 0.28 eV too low on average. The difference between two contacts was 0.75 eV off, which is worse than the 0.25 eV of predicting none, as it makes barriers vary with the metal far more than measured ones do. Compounds and interface energies are unchecked. That comparison came before the search was made to favour stoichiometric faces, and a rerun of most of its cases was still worse than predicting none. The calculated gaps of ZnO and β-Ga₂O₃ are only 2.50 and 4.19 eV, against a measured 3.35 (as quoted in Allen's thesis, University of Canterbury, 2008) and 4.88 (as quoted by Mock et al., Physical Review B 96, 245205, 2017), so hole barriers are probably too low. So these values are this method's, and aren't known to be a real contact's.", "properties": {}}, "notes": ["every interface is clean and at 0 K; the search lets the outer 3 to 4 Å of each crystal mix, which for a reactive metal can take up most or all of the contact, as that may be only 11 Å thick", "the search is short and can miss the lowest arrangement, and the barriers have no image lowering or band bending", "the k-mesh is shifted to leave out the zone's centre, so states at a band's very edge aren't sampled; a negative barrier means that the Fermi level lies in the band, and its size is rough", "in choosing the cells, any more or less O than a stoichiometric face has was priced at whichever end of the semiconductor's range of chemical potentials favours it least"], "caution": "Some of these results are doubtful; see the notes after them.", "electron_barrier_eV": -0.08, "hole_barrier_eV": 4.27, "hse06_band_gap_eV": 4.19, "interface_energy_J_per_m2": -3.58, "interface_energy_with_no_reservoir_J_per_m2": -1.32, "values_are": "means over the cells", "cells_without_a_result": 0, "barrier_standard_error_eV": 0.14, "barrier_standard_error_is": "from the 0.27 eV by which such a contact's cells usually scatter", "chemical_potentials_against_the_elements_eV": {"Ga": -2.61, "O": -1.74, "Sc": -0.49, "Ni": -0.49}, "cells": [{"contact_face": "(100)", "contact_strains_percent": [-2.6, -3.5], "area_angstrom2": 74.5, "formula": "Ga64Ni32O101Sc40", "electron_barrier_eV": -0.18, "hole_barrier_eV": 4.36, "interface_energy_J_per_m2": -2.66, "rough_electron_barriers_at_the_semiconductors_upper_and_lower_faces_from_the_field_in_its_middle_eV": [-0.09, -0.26], "k_mesh": [4, 2, 1], "largest_force_eV_per_angstrom": 0.063, "relaxation_settled": true, "thickest_mixed_layer_angstrom": 2.4, "contact_atoms": 72, "contact_atoms_over_3.6_angstrom_from_the_semiconductors": 40, "structure_from_the_learned_potential": {"lattice_angstrom": [[-6.077, 0.0, 0.0], [0.0, -12.256, 0.0], [-1.53, 2.789, 38.041]], "species": ["Sc", "Sc", "Sc", "Sc", "Sc", "Sc", "Sc", "Sc", "Ni", "Ni", "Ni", "Ni", "Ni", "Ni", "Ni", "Ni", "Ga", "Ga", "Sc", "Sc", "Sc", "Sc", "Sc", "Sc", "O", "O", "O", "O", "O", "O", "Sc", "Ga", "Ga", "Sc", "O", "O", "Ga", "Ga", "Ga", "Ga", "O", "O", "O", "O", "O", "O", "O", "O", "Ga", "Ga", "Ga", "Ga", "O", "O", "O", "O", "Ga", "Ga", "Ga", "Ga", "O", "O", "O", "O", "O", "O", "O", "O", "Ga", "Ga", "Ga", "Ga", "O", "O", "O", "O", "Ga", "Ga", "Ga", "Ga", "O", "O", "O", "O", "O", "O", "O", "O", "Ga", "Ga", "Ga", "Ga", "O", "O", "O", "O", "Ga", "Ga", "Ga", "Ga", "O", "O", "O", "O", "O", "O", "O", "O", "Ga", "Ga", "Ga", "Ga", "O", "O", "O", "O", "Ga", "Ga", "Ga", "Ga", "O", "O", "O", "O", "O", "O", "O", "O", "Ga", "Ga", "Ga", "Ga", "O", "O", "O", "O", "Ga", "Ga", "Ga", "Ga", "O", "O", "O", "O", "O", "O", "O", "O", "Ga", "Ga", "Ga", "Ga", "O", "O", "O", "O", "Ga", "Ga", "Ga", "Ga", "O", "O", "O", "O", "O", "O", "O", "O", "Ga", "Ga", "Ga", "Ga", "Ga", "Ga", "O", "O", "Ga", "O", "Ga", "O", "O", "O", "O", "O", "O", "O", "O", "O", "Sc", "Sc", "Sc", "Sc", "Sc", "Sc", "O", "Sc", "Sc", "Ni", "Ni", "Ni", "Ni", "Ni", "Ni", "Ni", "Ni", "Sc", "Sc", "Sc", "Sc", "Sc", "Sc", "Sc", "Sc", "Ni", "Ni", "Ni", "Ni", "Ni", "Ni", "Ni", "Ni", "Sc", "Sc", "Sc", "Sc", "Sc", "Sc", "Sc", "Sc", "Ni", "Ni", "Ni", "Ni", "Ni", "Ni", "Ni", "Ni"], "cartesian_positions_angstrom": [[-6.065, -1.412, -15.661], [-3.03, -1.41, -15.663], [-3.032, -4.509, -15.618], [-6.067, -4.508, -15.619], [-6.058, -7.615, -15.476], [-3.028, -7.615, -15.476], [-3.033, -10.533, -15.31], [-6.068, -10.533, -15.312], [-1.514, -3.075, -14.054], [-4.552, -3.068, -14.046], [-1.512, -12.261, -13.976], [-4.55, -12.268, -13.969], [-1.513, -5.825, -13.97], [-4.551, -5.824, -13.973], [-1.514, -9.43, -13.239], [-4.552, -9.432, -13.236], [-0.002, -1.63, -12.817], [-3.024, -1.629, -12.818], [-6.074, -7.406, -12.448], [-3.036, -7.406, -12.448], [-6.069, -4.358, -12.061], [-3.03, -4.358, -12.061], [-6.066, -11.152, -11.965], [-3.027, -11.153, -11.965], [-6.072, -6.136, -10.818], [-3.035, -6.136, -10.818], [-4.546, -12.036, -10.58], [-1.508, -12.038, -10.577], [-4.552, -3.967, -10.575], [-1.514, -3.97, -10.573], [-4.541, -1.942, -10.425], [-1.512, -8.861, -10.416], [-4.55, -8.861, -10.415], [-1.503, -1.95, -10.406], [-3.03, -9.96, -9.939], [-6.069, -9.96, -9.939], [-4.555, -5.739, -9.606], [-1.516, -5.741, -9.606], [-6.072, -11.702, -9.204], [-3.033, -11.702, -9.204], [-6.06, -1.425, -8.952], [-3.028, -1.425, -8.951], [-1.517, -7.612, -8.897], [-4.555, -7.611, -8.897], [-3.035, -5.494, -8.251], [-6.074, -5.494, -8.251], [-4.553, -11.66, -7.962], [-1.514, -11.661, -7.96], [-3.036, -7.418, -7.502], [-6.074, -7.418, -7.502], [-4.561, -1.346, -7.35], [-1.523, -1.343, -7.341], [-1.518, -3.24, -7.31], [-4.556, -3.243, -7.308], [-6.074, -9.33, -7.184], [-3.036, -9.33, -7.184], [-3.037, -4.217, -6.868], [0.001, -4.217, -6.868], [-4.555, -10.221, -6.725], [-1.516, -10.22, -6.724], [-4.555, -7.072, -6.313], [-3.043, -1.002, -6.284], [-1.517, -7.073, -6.314], [-0.001, -1.003, -6.284], [-4.558, -10.797, -5.025], [-3.038, -4.61, -5.09], [-1.519, -10.798, -5.025], [-0.001, -4.61, -5.09], [-4.557, -7.505, -4.484], [-3.038, -1.377, -4.484], [-1.519, -7.505, -4.484], [0.0, -1.377, -4.484], [-4.557, -2.371, -4.196], [-3.038, -8.498, -4.196], [-1.519, -2.371, -4.196], [0.0, -8.498, -4.196], [-4.557, -4.28, -3.866], [-3.038, -10.408, -3.866], [-1.519, -4.28, -3.866], [0.0, -10.408, -3.866], [-4.557, -6.171, -3.178], [-3.038, -0.043, -3.178], [-1.519, -6.171, -3.178], [0.0, -0.043, -3.178], [-4.557, -10.242, -2.462], [-3.038, -4.115, -2.462], [-1.519, -10.242, -2.462], [0.0, -4.115, -2.462], [-4.557, -12.133, -1.775], [-3.038, -6.005, -1.775], [-1.519, -12.133, -1.775], [0.0, -6.005, -1.775], [-4.557, -1.787, -1.445], [-3.038, -7.915, -1.445], [-1.519, -1.787, -1.445], [0.0, -7.915, -1.445], [-4.557, -8.908, -1.156], [-3.038, -2.78, -1.156], [-1.519, -8.908, -1.156], [0.0, -2.78, -1.156], [-4.557, -5.652, -0.616], [-3.038, -11.78, -0.616], [-1.519, -5.652, -0.616], [0.0, -11.78, -0.616], [-4.557, -9.376, 0.616], [-3.038, -3.248, 0.616], [-1.519, -9.376, 0.616], [0.0, -3.248, 0.616], [-4.557, -6.119, 1.156], [-3.038, -12.247, 1.156], [-1.519, -6.119, 1.156], [0.0, -12.247, 1.156], [-4.557, -0.985, 1.445], [-3.038, -7.113, 1.445], [-1.519, -0.985, 1.445], [0.0, -7.113, 1.445], [-4.557, -2.894, 1.775], [-3.038, -9.022, 1.775], [-1.519, -2.894, 1.775], [0.0, -9.022, 1.775], [-4.557, -4.785, 2.462], [-3.038, -10.913, 2.462], [-1.519, -4.785, 2.462], [0.0, -10.913, 2.462], [-4.557, -8.857, 3.178], [-3.038, -2.729, 3.178], [-1.519, -8.857, 3.178], [0.0, -2.729, 3.178], [-4.557, -10.747, 3.866], [-3.038, -4.619, 3.866], [-1.519, -10.747, 3.866], [0.0, -4.619, 3.866], [-4.557, -0.401, 4.196], [-3.038, -6.529, 4.196], [-1.519, -0.401, 4.196], [0.0, -6.529, 4.196], [-4.557, -7.522, 4.484], [-3.038, -1.394, 4.484], [-1.519, -7.522, 4.484], [0.0, -1.394, 4.484], [-4.557, -4.278, 5.071], [-3.038, -10.372, 5.068], [-1.519, -4.279, 5.071], [0.0, -10.376, 5.071], [-4.557, -7.991, 6.296], [-3.039, -1.85, 6.265], [-1.521, -7.989, 6.297], [0.0, -1.854, 6.262], [-3.036, -10.827, 6.819], [-4.555, -4.71, 6.828], [-1.519, -4.711, 6.828], [-6.075, -10.833, 6.824], [-4.553, -11.801, 7.226], [-1.521, -11.802, 7.226], [-6.075, -5.711, 7.251], [-3.038, -5.71, 7.255], [-4.558, -1.491, 7.366], [-1.519, -1.492, 7.366], [-0.0, -7.641, 7.407], [-3.039, -7.64, 7.411], [-1.521, -3.367, 8.146], [-4.554, -3.368, 8.148], [-6.076, -9.518, 8.222], [-3.036, -9.524, 8.228], [-6.074, -1.27, 8.746], [-3.038, -1.282, 8.77], [-4.553, -7.472, 8.886], [-1.521, -7.469, 8.891], [-6.075, -3.106, 9.528], [-3.037, -3.098, 9.58], [-1.516, -9.317, 9.597], [-4.558, -9.318, 9.599], [-4.559, -6.022, 9.995], [-1.52, -6.022, 10.006], [-0.001, -4.994, 10.016], [-3.039, -4.989, 10.03], [-3.035, -0.019, 10.054], [-1.504, -11.235, 10.099], [-6.072, -0.064, 10.083], [-4.565, -11.234, 10.101], [-1.478, -2.639, 10.676], [-4.595, -2.648, 10.684], [-0.0, -9.157, 10.918], [-3.037, -9.171, 10.925], [-4.563, -6.637, 11.759], [-1.52, -6.636, 11.771], [-3.033, -0.312, 11.934], [-6.071, -0.347, 11.961], [-1.516, -10.841, 12.457], [-4.546, -10.841, 12.471], [-0.0, -7.815, 12.58], [-3.043, -7.815, 12.591], [-1.529, -1.843, 12.594], [-4.521, -1.828, 12.596], [-3.031, -3.361, 12.762], [-4.519, -4.87, 13.013], [-1.566, -4.892, 13.054], [-6.069, -3.182, 14.329], [-0.005, -0.154, 14.269], [-0.006, -9.716, 14.31], [-3.018, -9.708, 14.321], [-3.012, -0.115, 14.309], [-3.036, -3.192, 14.706], [-3.062, -6.052, 14.727], [-6.052, -6.049, 14.721], [-1.512, -7.892, 15.757], [-4.562, -7.909, 15.762], [-4.576, -1.607, 16.013], [-1.485, -1.614, 16.014], [-4.559, -10.97, 16.009], [-1.507, -10.971, 16.024], [-1.501, -4.696, 16.261], [-4.573, -4.68, 16.262], [-3.038, -9.345, 17.497], [-3.046, -6.448, 17.563], [-3.033, -3.047, 17.602], [-3.039, -0.178, 17.787], [-0.001, -9.339, 17.509], [0.004, -6.449, 17.592], [-0.002, -3.077, 17.741], [0.002, -0.18, 17.829], [-1.523, -7.846, 19.24], [-1.527, -4.789, 19.287], [-1.531, -1.719, 19.325], [-1.52, -10.816, 19.236], [-4.555, -7.849, 19.247], [-4.549, -4.79, 19.286], [-4.541, -1.721, 19.324], [-4.552, -10.816, 19.229], [-3.039, -9.218, 21.002], [-3.04, -6.309, 20.857], [-3.04, -3.415, 20.989], [-3.041, -0.104, 20.814], [-0.005, -9.22, 20.992], [-0.002, -6.308, 20.844], [-0.002, -3.389, 20.931], [-0.0, -0.113, 20.802]]}, "structure_relaxed_in_r2scan": {"lattice_angstrom": [[-6.077, 0.0, 0.0], [0.0, -12.256, 0.0], [-1.522, 2.822, 38.237]], "species": ["Sc", "Sc", "Sc", "Sc", "Sc", "Sc", "Sc", "Sc", "Ni", "Ni", "Ni", "Ni", "Ni", "Ni", "Ni", "Ni", "Ga", "Ga", "Sc", "Sc", "Sc", "Sc", "Sc", "Sc", "O", "O", "O", "O", "O", "O", "Sc", "Ga", "Ga", "Sc", "O", "O", "Ga", "Ga", "Ga", "Ga", "O", "O", "O", "O", "O", "O", "O", "O", "Ga", "Ga", "Ga", "Ga", "O", "O", "O", "O", "Ga", "Ga", "Ga", "Ga", "O", "O", "O", "O", "O", "O", "O", "O", "Ga", "Ga", "Ga", "Ga", "O", "O", "O", "O", "Ga", "Ga", "Ga", "Ga", "O", "O", "O", "O", "O", "O", "O", "O", "Ga", "Ga", "Ga", "Ga", "O", "O", "O", "O", "Ga", "Ga", "Ga", "Ga", "O", "O", "O", "O", "O", "O", "O", "O", "Ga", "Ga", "Ga", "Ga", "O", "O", "O", "O", "Ga", "Ga", "Ga", "Ga", "O", "O", "O", "O", "O", "O", "O", "O", "Ga", "Ga", "Ga", "Ga", "O", "O", "O", "O", "Ga", "Ga", "Ga", "Ga", "O", "O", "O", "O", "O", "O", "O", "O", "Ga", "Ga", "Ga", "Ga", "O", "O", "O", "O", "Ga", "Ga", "Ga", "Ga", "O", "O", "O", "O", "O", "O", "O", "O", "Ga", "Ga", "Ga", "Ga", "Ga", "Ga", "O", "O", "Ga", "O", "Ga", "O", "O", "O", "O", "O", "O", "O", "O", "O", "Sc", "Sc", "Sc", "Sc", "Sc", "Sc", "O", "Sc", "Sc", "Ni", "Ni", "Ni", "Ni", "Ni", "Ni", "Ni", "Ni", "Sc", "Sc", "Sc", "Sc", "Sc", "Sc", "Sc", "Sc", "Ni", "Ni", "Ni", "Ni", "Ni", "Ni", "Ni", "Ni", "Sc", "Sc", "Sc", "Sc", "Sc", "Sc", "Sc", "Sc", "Ni", "Ni", "Ni", "Ni", "Ni", "Ni", "Ni", "Ni"], "cartesian_positions_angstrom": [[-6.071, -1.459, -15.705], [-3.035, -1.46, -15.705], [-3.031, -4.58, -15.63], [-6.075, -4.581, -15.63], [-6.07, -7.676, -15.472], [-3.035, -7.676, -15.472], [-3.034, -10.623, -15.316], [-6.072, -10.624, -15.316], [-1.515, -3.086, -14.105], [-4.553, -3.088, -14.102], [-1.515, -12.341, -13.988], [-4.553, -12.34, -13.988], [-1.515, -5.891, -13.962], [-4.553, -5.89, -13.967], [-1.515, -9.522, -13.37], [-4.554, -9.521, -13.368], [0.004, -1.687, -12.851], [-3.034, -1.687, -12.851], [-6.074, -7.424, -12.43], [-3.033, -7.424, -12.43], [-6.074, -4.389, -12.043], [-3.033, -4.389, -12.043], [-6.072, -11.266, -12.018], [-3.034, -11.266, -12.018], [-6.072, -6.162, -10.776], [-3.037, -6.162, -10.776], [-4.554, -12.042, -10.55], [-1.516, -12.042, -10.55], [-4.554, -3.991, -10.548], [-1.516, -3.991, -10.548], [-4.554, -1.954, -10.499], [-1.516, -8.838, -10.397], [-4.554, -8.839, -10.397], [-1.515, -1.953, -10.501], [-3.035, -9.953, -9.946], [-6.073, -9.953, -9.947], [-4.554, -5.737, -9.603], [-1.516, -5.738, -9.605], [-6.074, -11.695, -9.225], [-3.036, -11.695, -9.225], [-6.073, -1.396, -8.875], [-3.035, -1.397, -8.875], [-1.518, -7.595, -8.82], [-4.554, -7.596, -8.82], [-3.036, -5.475, -8.214], [-6.074, -5.474, -8.214], [-4.555, -11.618, -7.952], [-1.517, -11.618, -7.952], [-3.036, -7.385, -7.493], [-6.075, -7.385, -7.494], [-4.557, -1.316, -7.383], [-1.518, -1.316, -7.384], [-1.518, -3.218, -7.23], [-4.556, -3.218, -7.23], [-6.075, -9.292, -7.1], [-3.037, -9.292, -7.1], [-3.037, -4.2, -6.859], [0.001, -4.199, -6.859], [-4.556, -10.211, -6.728], [-1.518, -10.211, -6.728], [-4.557, -7.032, -6.27], [-3.037, -0.978, -6.262], [-1.517, -7.032, -6.27], [0.001, -0.978, -6.262], [-4.557, -10.775, -5.003], [-3.038, -4.595, -5.058], [-1.519, -10.775, -5.003], [0.0, -4.595, -5.058], [-4.557, -7.505, -4.484], [-3.038, -1.377, -4.484], [-1.519, -7.505, -4.484], [0.0, -1.377, -4.484], [-4.557, -2.371, -4.196], [-3.038, -8.498, -4.196], [-1.519, -2.371, -4.196], [0.0, -8.498, -4.196], [-4.557, -4.28, -3.866], [-3.038, -10.408, -3.866], [-1.519, -4.28, -3.866], [0.0, -10.408, -3.866], [-4.557, -6.171, -3.178], [-3.038, -0.043, -3.178], [-1.519, -6.171, -3.178], [0.0, -0.043, -3.178], [-4.557, -10.242, -2.462], [-3.038, -4.115, -2.462], [-1.519, -10.242, -2.462], [0.0, -4.115, -2.462], [-4.557, -12.133, -1.775], [-3.038, -6.005, -1.775], [-1.519, -12.133, -1.775], [0.0, -6.005, -1.775], [-4.557, -1.787, -1.445], [-3.038, -7.915, -1.445], [-1.519, -1.787, -1.445], [0.0, -7.915, -1.445], [-4.557, -8.908, -1.156], [-3.038, -2.78, -1.156], [-1.519, -8.908, -1.156], [0.0, -2.78, -1.156], [-4.557, -5.652, -0.616], [-3.038, -11.78, -0.616], [-1.519, -5.652, -0.616], [0.0, -11.78, -0.616], [-4.557, -9.376, 0.616], [-3.038, -3.248, 0.616], [-1.519, -9.376, 0.616], [0.0, -3.248, 0.616], [-4.557, -6.119, 1.156], [-3.038, -12.247, 1.156], [-1.519, -6.119, 1.156], [0.0, -12.247, 1.156], [-4.557, -0.985, 1.445], [-3.038, -7.113, 1.445], [-1.519, -0.985, 1.445], [0.0, -7.113, 1.445], [-4.557, -2.894, 1.775], [-3.038, -9.022, 1.775], [-1.519, -2.894, 1.775], [0.0, -9.022, 1.775], [-4.557, -4.785, 2.462], [-3.038, -10.913, 2.462], [-1.519, -4.785, 2.462], [0.0, -10.913, 2.462], [-4.557, -8.857, 3.178], [-3.038, -2.729, 3.178], [-1.519, -8.857, 3.178], [0.0, -2.729, 3.178], [-4.557, -10.747, 3.866], [-3.038, -4.619, 3.866], [-1.519, -10.747, 3.866], [0.0, -4.619, 3.866], [-4.557, -0.401, 4.196], [-3.038, -6.529, 4.196], [-1.519, -0.401, 4.196], [0.0, -6.529, 4.196], [-4.557, -7.522, 4.484], [-3.038, -1.394, 4.484], [-1.519, -7.522, 4.484], [0.0, -1.394, 4.484], [-4.557, -4.258, 5.027], [-3.038, -10.387, 5.032], [-1.519, -4.258, 5.027], [0.0, -10.39, 5.034], [-4.557, -7.985, 6.262], [-3.038, -1.822, 6.258], [-1.519, -7.985, 6.262], [0.0, -1.823, 6.256], [-3.038, -10.792, 6.82], [-4.557, -4.675, 6.813], [-1.519, -4.675, 6.813], [-6.076, -10.797, 6.822], [-4.555, -11.778, 7.169], [-1.521, -11.778, 7.169], [-6.076, -5.679, 7.134], [-3.038, -5.68, 7.128], [-4.557, -1.459, 7.394], [-1.519, -1.459, 7.394], [0.0, -7.609, 7.407], [-3.038, -7.608, 7.408], [-1.517, -3.332, 8.11], [-4.558, -3.332, 8.11], [-6.076, -9.492, 8.17], [-3.038, -9.493, 8.172], [-6.076, -1.22, 8.757], [-3.038, -1.231, 8.773], [-4.556, -7.394, 8.791], [-1.52, -7.395, 8.791], [-6.076, -3.104, 9.541], [-3.037, -3.099, 9.582], [-1.517, -9.245, 9.602], [-4.558, -9.245, 9.602], [-4.556, -6.037, 10.031], [-1.519, -6.037, 10.03], [0.0, -5.01, 9.962], [-3.038, -5.009, 9.945], [-3.037, 0.024, 10.1], [-1.513, -11.163, 10.182], [-6.076, 0.002, 10.112], [-4.562, -11.163, 10.182], [-1.494, -2.664, 10.638], [-4.581, -2.665, 10.638], [0.0, -8.884, 10.728], [-3.038, -8.894, 10.733], [-4.555, -6.65, 11.785], [-1.52, -6.65, 11.784], [-3.038, -0.438, 11.919], [-6.075, -0.465, 11.931], [-1.519, -11.124, 12.728], [-4.555, -11.125, 12.725], [0.001, -7.91, 12.564], [-3.037, -7.923, 12.567], [-1.537, -1.98, 12.589], [-4.537, -1.981, 12.588], [-3.037, -3.499, 12.724], [-4.523, -5.002, 13.101], [-1.551, -5.0, 13.097], [-6.076, -3.242, 14.385], [0.002, -0.343, 14.433], [0.003, -9.804, 14.317], [-3.037, -9.801, 14.331], [-3.038, -0.327, 14.478], [-3.035, -3.261, 14.69], [-3.033, -6.115, 14.822], [-6.08, -6.12, 14.803], [-1.513, -7.968, 15.811], [-4.561, -7.964, 15.808], [-4.579, -1.744, 16.09], [-1.494, -1.743, 16.091], [-4.562, -11.024, 16.073], [-1.511, -11.024, 16.072], [-1.506, -4.771, 16.362], [-4.568, -4.773, 16.357], [-3.037, -9.418, 17.539], [-3.036, -6.535, 17.669], [-3.037, -3.083, 17.743], [-3.038, -0.212, 17.843], [0.002, -9.412, 17.546], [0.002, -6.532, 17.681], [0.002, -3.108, 17.829], [0.003, -0.212, 17.876], [-1.52, -7.915, 19.356], [-1.524, -4.836, 19.442], [-1.528, -1.753, 19.438], [-1.519, -10.856, 19.347], [-4.553, -7.914, 19.355], [-4.549, -4.836, 19.44], [-4.546, -1.753, 19.44], [-4.554, -10.856, 19.349], [-3.037, -9.203, 21.198], [-3.037, -6.368, 21.021], [-3.037, -3.45, 21.185], [-3.036, -0.163, 20.974], [0.001, -9.201, 21.198], [0.002, -6.364, 21.009], [0.002, -3.432, 21.149], [0.001, -0.176, 20.967]]}}, {"contact_face": "(100)", "contact_strains_percent": [0.4, -6.4], "area_angstrom2": 74.5, "formula": "Ga64Ni32O107Sc40", "electron_barrier_eV": -0.13, "hole_barrier_eV": 4.31, "interface_energy_J_per_m2": -3.85, "k_mesh": [4, 2, 1], "largest_force_eV_per_angstrom": 0.065, "relaxation_settled": true, "thickest_mixed_layer_angstrom": 1.3, "contact_atoms": 72, "contact_atoms_over_3.6_angstrom_from_the_semiconductors": 39, "structure_from_the_learned_potential": {"lattice_angstrom": [[-1.519, 6.128, 0.0], [-12.153, 0.0, 0.0], [-0.812, 1.255, 38.958]], "species": ["Sc", "Sc", "Sc", "Sc", "Sc", "Sc", "Sc", "Sc", "Ni", "Ni", "Ni", "Ni", "Ni", "Ni", "Ni", "Ni", "O", "Sc", "Sc", "Sc", "O", "Sc", "Sc", "Sc", "Sc", "Sc", "O", "O", "O", "O", "O", "O", "O", "O", "O", "Ga", "Ga", "Ga", "O", "O", "O", "Ga", "Ga", "Ga", "Ga", "Ga", "O", "O", "O", "O", "O", "O", "O", "O", "Ga", "Ga", "Ga", "Ga", "O", "O", "O", "O", "Ga", "Ga", "Ga", "Ga", "O", "O", "O", "O", "O", "O", "O", "O", "Ga", "Ga", "Ga", "Ga", "O", "O", "O", "O", "Ga", "Ga", "Ga", "Ga", "O", "O", "O", "O", "O", "O", "O", "O", "Ga", "Ga", "Ga", "Ga", "O", "O", "O", "O", "Ga", "Ga", "Ga", "Ga", "O", "O", "O", "O", "O", "O", "O", "O", "Ga", "Ga", "Ga", "Ga", "O", "O", "O", "O", "Ga", "Ga", "Ga", "Ga", "O", "O", "O", "O", "O", "O", "O", "O", "Ga", "Ga", "Ga", "Ga", "O", "O", "O", "O", "Ga", "Ga", "Ga", "Ga", "O", "O", "O", "O", "O", "O", "O", "O", "Ga", "Ga", "Ga", "Ga", "O", "O", "O", "O", "Ga", "Ga", "Ga", "Ga", "O", "O", "O", "O", "O", "O", "O", "O", "Ga", "Ga", "Ga", "Ga", "O", "O", "Ga", "O", "Ga", "Ga", "O", "Ga", "O", "O", "O", "O", "O", "O", "O", "O", "Sc", "Sc", "Sc", "Sc", "Sc", "O", "Sc", "Sc", "Sc", "Ni", "Ni", "Ni", "Ni", "Ni", "Ni", "Ni", "Ni", "Sc", "Sc", "Sc", "Sc", "Sc", "Sc", "Sc", "Sc", "Ni", "Ni", "Ni", "Ni", "Ni", "Ni", "Ni", "Ni", "Sc", "Sc", "Sc", "Sc", "Sc", "Sc", "Sc", "Sc", "Ni", "Ni", "Ni", "Ni", "Ni", "Ni", "Ni", "Ni"], "cartesian_positions_angstrom": [[-11.368, 2.688, -16.556], [-7.666, 0.175, -16.38], [-4.886, 1.15, -16.356], [-2.107, 1.92, -16.325], [-12.155, 5.866, -16.231], [-5.817, 4.236, -16.158], [-2.941, 4.907, -16.067], [-8.516, 3.196, -15.55], [-10.607, 4.656, -14.861], [-12.941, 3.7, -14.857], [-0.401, 0.74, -14.878], [-3.911, 2.864, -14.701], [-7.516, 5.78, -14.448], [-6.379, 2.015, -14.51], [-3.236, 0.206, -14.382], [-8.846, 0.74, -14.127], [-8.998, 2.683, -13.52], [-10.944, 2.32, -13.409], [-1.777, 2.25, -13.141], [-5.96, 4.27, -13.057], [-12.3, 0.767, -12.921], [-4.66, 1.309, -12.577], [-9.062, 4.816, -12.598], [-12.205, 5.323, -12.578], [-3.079, 5.277, -12.517], [-7.789, 1.759, -12.158], [-4.386, 3.64, -11.906], [-1.55, 3.94, -11.858], [-10.784, 3.875, -11.871], [-7.482, 3.826, -11.697], [-7.578, 0.075, -10.896], [-4.555, 0.168, -10.83], [-10.611, 0.061, -10.727], [-1.578, 0.009, -10.704], [-9.043, 2.269, -10.143], [-10.632, 3.27, -10.115], [-4.514, 3.335, -10.081], [-1.495, 3.339, -10.077], [-6.065, 2.275, -10.056], [-12.158, 2.28, -9.97], [-3.001, 2.304, -9.952], [-7.543, 3.351, -9.887], [-6.047, 0.392, -9.591], [-12.167, 0.387, -9.587], [-3.058, 0.402, -9.556], [-9.127, 0.343, -9.55], [-10.575, 4.623, -8.872], [-4.617, 4.666, -8.84], [-1.505, 4.675, -8.828], [-7.599, 4.738, -8.784], [-7.605, 0.62, -8.218], [-4.559, 0.627, -8.162], [-10.605, 0.599, -8.16], [-1.52, 0.598, -8.145], [-3.029, 4.871, -7.393], [-12.16, 4.849, -7.399], [-9.124, 4.856, -7.389], [-6.069, 4.884, -7.367], [-9.103, 2.914, -7.264], [-6.097, 2.931, -7.243], [-12.148, 2.924, -7.203], [-3.036, 2.945, -7.197], [-10.63, 1.934, -6.824], [-1.52, 1.94, -6.818], [-7.598, 1.921, -6.823], [-4.561, 1.967, -6.823], [-1.512, 5.215, -6.273], [-10.632, 5.203, -6.287], [-7.606, 5.223, -6.271], [-4.554, 5.21, -6.273], [-10.627, 1.492, -5.066], [-7.597, 1.483, -5.07], [-4.564, 1.495, -5.071], [-1.521, 1.488, -5.061], [-1.519, 4.751, -4.484], [-10.634, 4.751, -4.484], [-7.596, 4.751, -4.484], [-4.557, 4.751, -4.484], [-12.153, 3.757, -4.196], [-9.115, 3.757, -4.196], [-6.076, 3.757, -4.196], [-3.038, 3.757, -4.196], [-12.153, 1.848, -3.866], [-9.115, 1.848, -3.866], [-6.076, 1.848, -3.866], [-3.038, 1.848, -3.866], [-1.519, 6.085, -3.178], [-10.634, 6.085, -3.178], [-7.596, 6.085, -3.178], [-4.557, 6.085, -3.178], [-10.634, 2.013, -2.462], [-7.596, 2.013, -2.462], [-4.557, 2.013, -2.462], [-1.519, 2.013, -2.462], [-10.634, 0.123, -1.775], [-7.596, 0.123, -1.775], [-4.557, 0.123, -1.775], [-1.519, 0.123, -1.775], [-12.153, 4.341, -1.445], [-9.115, 4.341, -1.445], [-6.076, 4.341, -1.445], [-3.038, 4.341, -1.445], [-10.634, 3.348, -1.156], [-7.596, 3.348, -1.156], [-4.557, 3.348, -1.156], [-1.519, 3.348, -1.156], [-12.153, 0.476, -0.616], [-9.115, 0.476, -0.616], [-6.076, 0.476, -0.616], [-3.038, 0.476, -0.616], [-10.634, 2.88, 0.616], [-7.596, 2.88, 0.616], [-4.557, 2.88, 0.616], [-1.519, 2.88, 0.616], [-12.153, 0.008, 1.156], [-9.115, 0.008, 1.156], [-6.076, 0.008, 1.156], [-3.038, 0.008, 1.156], [-12.153, 5.143, 1.445], [-9.115, 5.143, 1.445], [-6.076, 5.143, 1.445], [-3.038, 5.143, 1.445], [-12.153, 3.233, 1.775], [-9.115, 3.233, 1.775], [-6.076, 3.233, 1.775], [-3.038, 3.233, 1.775], [-12.153, 1.343, 2.462], [-9.115, 1.343, 2.462], [-6.076, 1.343, 2.462], [-3.038, 1.343, 2.462], [-10.634, 3.399, 3.178], [-7.596, 3.399, 3.178], [-4.557, 3.399, 3.178], [-1.519, 3.399, 3.178], [-10.634, 1.509, 3.866], [-7.596, 1.509, 3.866], [-4.557, 1.509, 3.866], [-1.519, 1.509, 3.866], [-12.153, 5.727, 4.196], [-9.115, 5.727, 4.196], [-6.076, 5.727, 4.196], [-3.038, 5.727, 4.196], [-10.634, 4.734, 4.484], [-7.596, 4.734, 4.484], [-4.557, 4.734, 4.484], [-1.519, 4.734, 4.484], [-12.159, 1.864, 5.067], [-9.115, 1.868, 5.062], [-6.072, 1.866, 5.065], [-3.036, 1.875, 5.068], [-10.64, 4.27, 6.275], [-7.602, 4.264, 6.271], [-4.548, 4.265, 6.274], [-1.519, 4.287, 6.29], [-6.074, 1.387, 6.812], [-3.037, 1.425, 6.819], [-12.155, 1.422, 6.825], [-9.113, 1.421, 6.82], [-7.598, 0.411, 7.188], [-10.636, 0.436, 7.212], [-4.541, 0.415, 7.213], [-1.528, 0.442, 7.251], [-6.087, 4.6, 7.368], [-3.032, 4.635, 7.39], [-12.143, 4.642, 7.398], [-9.122, 4.614, 7.396], [-9.122, 2.758, 8.152], [-12.177, 2.763, 8.158], [-6.073, 2.725, 8.15], [-3.025, 2.739, 8.202], [-4.546, 4.736, 8.803], [-10.648, 4.814, 8.834], [-7.55, 4.812, 8.832], [-1.586, 4.866, 8.878], [-1.501, 3.012, 9.522], [-7.575, 2.955, 9.552], [-4.575, 2.921, 9.562], [-10.628, 2.976, 9.603], [-7.637, 1.052, 9.928], [-4.551, 1.032, 9.986], [-4.594, 6.086, 9.953], [-10.653, 1.078, 10.002], [-6.118, 0.035, 10.064], [-9.149, 0.031, 10.074], [-1.586, 1.089, 10.109], [-0.016, 0.066, 10.149], [-12.196, 3.351, 10.724], [-9.052, 3.33, 10.72], [-6.053, 3.185, 10.794], [-3.054, 3.243, 10.896], [-4.544, 5.729, 11.8], [-10.616, 5.597, 11.871], [-7.728, 5.802, 11.868], [-1.507, 5.66, 11.935], [-2.637, 1.623, 12.13], [-9.054, 4.289, 12.491], [-12.122, 4.185, 12.604], [-5.942, 2.316, 12.664], [-3.122, 4.482, 12.698], [-10.521, 2.653, 12.909], [-8.891, 1.2, 13.118], [-6.18, 5.501, 13.135], [-11.882, 1.081, 13.416], [-1.657, 2.61, 14.138], [-4.104, 1.634, 14.337], [-7.46, 3.345, 14.445], [-4.798, 4.014, 14.65], [-6.729, 0.699, 14.663], [-10.29, 2.757, 14.852], [-11.456, 5.926, 14.854], [-1.742, 5.034, 14.878], [-2.218, 0.322, 15.712], [-9.293, 4.759, 16.024], [-12.213, 3.792, 16.19], [-6.449, 5.447, 16.216], [-5.764, 2.337, 16.333], [-8.581, 1.597, 16.296], [-2.984, 3.316, 16.336], [-11.511, 0.852, 16.515], [-11.142, 5.733, 17.846], [-10.319, 2.908, 17.734], [-1.243, 2.002, 17.875], [-3.902, 1.211, 17.846], [-6.769, 0.381, 17.881], [-1.874, 5.064, 17.912], [-4.742, 4.364, 17.865], [-7.578, 3.615, 17.807], [-11.436, 0.909, 19.554], [-12.216, 3.886, 19.381], [-2.933, 3.168, 19.531], [-5.762, 2.389, 19.48], [-8.584, 1.626, 19.41], [-2.149, 0.098, 19.409], [-6.517, 5.434, 19.484], [-9.362, 4.663, 19.518], [-11.152, 5.84, 21.009], [-10.241, 2.801, 21.126], [-1.197, 1.86, 21.173], [-3.939, 1.135, 21.094], [-6.769, 0.389, 21.024], [-1.896, 5.184, 21.087], [-4.763, 4.408, 21.103], [-7.63, 3.593, 21.201]]}, "structure_relaxed_in_r2scan": {"lattice_angstrom": [[-1.519, 6.128, 0.0], [-12.153, 0.0, 0.0], [-0.816, 1.285, 39.031]], "species": ["Sc", "Sc", "Sc", "Sc", "Sc", "Sc", "Sc", "Sc", "Ni", "Ni", "Ni", "Ni", "Ni", "Ni", "Ni", "Ni", "O", "Sc", "Sc", "Sc", "O", "Sc", "Sc", "Sc", "Sc", "Sc", "O", "O", "O", "O", "O", "O", "O", "O", "O", "Ga", "Ga", "Ga", "O", "O", "O", "Ga", "Ga", "Ga", "Ga", "Ga", "O", "O", "O", "O", "O", "O", "O", "O", "Ga", "Ga", "Ga", "Ga", "O", "O", "O", "O", "Ga", "Ga", "Ga", "Ga", "O", "O", "O", "O", "O", "O", "O", "O", "Ga", "Ga", "Ga", "Ga", "O", "O", "O", "O", "Ga", "Ga", "Ga", "Ga", "O", "O", "O", "O", "O", "O", "O", "O", "Ga", "Ga", "Ga", "Ga", "O", "O", "O", "O", "Ga", "Ga", "Ga", "Ga", "O", "O", "O", "O", "O", "O", "O", "O", "Ga", "Ga", "Ga", "Ga", "O", "O", "O", "O", "Ga", "Ga", "Ga", "Ga", "O", "O", "O", "O", "O", "O", "O", "O", "Ga", "Ga", "Ga", "Ga", "O", "O", "O", "O", "Ga", "Ga", "Ga", "Ga", "O", "O", "O", "O", "O", "O", "O", "O", "Ga", "Ga", "Ga", "Ga", "O", "O", "O", "O", "Ga", "Ga", "Ga", "Ga", "O", "O", "O", "O", "O", "O", "O", "O", "Ga", "Ga", "Ga", "Ga", "O", "O", "Ga", "O", "Ga", "Ga", "O", "Ga", "O", "O", "O", "O", "O", "O", "O", "O", "Sc", "Sc", "Sc", "Sc", "Sc", "O", "Sc", "Sc", "Sc", "Ni", "Ni", "Ni", "Ni", "Ni", "Ni", "Ni", "Ni", "Sc", "Sc", "Sc", "Sc", "Sc", "Sc", "Sc", "Sc", "Ni", "Ni", "Ni", "Ni", "Ni", "Ni", "Ni", "Ni", "Sc", "Sc", "Sc", "Sc", "Sc", "Sc", "Sc", "Sc", "Ni", "Ni", "Ni", "Ni", "Ni", "Ni", "Ni", "Ni"], "cartesian_positions_angstrom": [[-11.325, 2.65, -16.553], [-7.636, 0.114, -16.301], [-4.874, 1.138, -16.37], [-2.086, 1.873, -16.326], [-12.149, 5.812, -16.251], [-5.827, 4.203, -16.196], [-2.948, 4.896, -16.074], [-8.469, 3.146, -15.495], [-10.628, 4.597, -14.893], [-12.972, 3.667, -14.916], [-0.366, 0.722, -14.866], [-3.858, 2.816, -14.7], [-7.434, 5.761, -14.454], [-6.331, 1.985, -14.46], [-3.207, 0.206, -14.395], [-8.998, 0.747, -14.161], [-9.01, 2.757, -13.54], [-10.951, 2.35, -13.393], [-1.75, 2.258, -13.137], [-5.969, 4.295, -13.056], [-12.306, 0.759, -12.895], [-4.633, 1.342, -12.579], [-9.071, 4.856, -12.682], [-12.213, 5.365, -12.621], [-3.087, 5.278, -12.524], [-7.798, 1.753, -12.245], [-4.414, 3.677, -11.854], [-1.554, 3.931, -11.852], [-10.786, 3.901, -11.861], [-7.5, 3.856, -11.709], [-7.587, 0.1, -10.855], [-4.559, 0.21, -10.789], [-10.632, 0.04, -10.701], [-1.575, 0.01, -10.678], [-9.06, 2.288, -10.112], [-10.638, 3.29, -10.131], [-4.524, 3.334, -10.058], [-1.5, 3.353, -10.089], [-6.078, 2.306, -9.976], [-12.16, 2.298, -9.93], [-3.002, 2.318, -9.898], [-7.564, 3.379, -9.938], [-6.067, 0.403, -9.611], [-12.169, 0.394, -9.608], [-3.061, 0.411, -9.564], [-9.126, 0.352, -9.593], [-10.587, 4.63, -8.845], [-4.602, 4.671, -8.802], [-1.512, 4.672, -8.799], [-7.597, 4.735, -8.772], [-7.611, 0.617, -8.182], [-4.56, 0.626, -8.126], [-10.603, 0.602, -8.134], [-1.52, 0.602, -8.115], [-3.029, 4.881, -7.402], [-12.158, 4.863, -7.415], [-9.126, 4.871, -7.402], [-6.07, 4.894, -7.376], [-9.104, 2.931, -7.189], [-6.092, 2.947, -7.154], [-12.147, 2.94, -7.131], [-3.038, 2.957, -7.12], [-10.629, 1.936, -6.827], [-1.519, 1.946, -6.819], [-7.597, 1.926, -6.826], [-4.56, 1.963, -6.817], [-1.51, 5.221, -6.253], [-10.633, 5.207, -6.265], [-7.607, 5.227, -6.253], [-4.554, 5.221, -6.25], [-10.628, 1.507, -5.041], [-7.598, 1.499, -5.044], [-4.562, 1.504, -5.039], [-1.519, 1.503, -5.035], [-1.519, 4.751, -4.484], [-10.634, 4.751, -4.484], [-7.596, 4.751, -4.484], [-4.557, 4.751, -4.484], [-12.153, 3.757, -4.196], [-9.115, 3.757, -4.196], [-6.076, 3.757, -4.196], [-3.038, 3.757, -4.196], [-12.153, 1.848, -3.866], [-9.115, 1.848, -3.866], [-6.076, 1.848, -3.866], [-3.038, 1.848, -3.866], [-1.519, 6.085, -3.178], [-10.634, 6.085, -3.178], [-7.596, 6.085, -3.178], [-4.557, 6.085, -3.178], [-10.634, 2.013, -2.462], [-7.596, 2.013, -2.462], [-4.557, 2.013, -2.462], [-1.519, 2.013, -2.462], [-10.634, 0.123, -1.775], [-7.596, 0.123, -1.775], [-4.557, 0.123, -1.775], [-1.519, 0.123, -1.775], [-12.153, 4.341, -1.445], [-9.115, 4.341, -1.445], [-6.076, 4.341, -1.445], [-3.038, 4.341, -1.445], [-10.634, 3.348, -1.156], [-7.596, 3.348, -1.156], [-4.557, 3.348, -1.156], [-1.519, 3.348, -1.156], [-12.153, 0.476, -0.616], [-9.115, 0.476, -0.616], [-6.076, 0.476, -0.616], [-3.038, 0.476, -0.616], [-10.634, 2.88, 0.616], [-7.596, 2.88, 0.616], [-4.557, 2.88, 0.616], [-1.519, 2.88, 0.616], [-12.153, 0.008, 1.156], [-9.115, 0.008, 1.156], [-6.076, 0.008, 1.156], [-3.038, 0.008, 1.156], [-12.153, 5.143, 1.445], [-9.115, 5.143, 1.445], [-6.076, 5.143, 1.445], [-3.038, 5.143, 1.445], [-12.153, 3.233, 1.775], [-9.115, 3.233, 1.775], [-6.076, 3.233, 1.775], [-3.038, 3.233, 1.775], [-12.153, 1.343, 2.462], [-9.115, 1.343, 2.462], [-6.076, 1.343, 2.462], [-3.038, 1.343, 2.462], [-10.634, 3.399, 3.178], [-7.596, 3.399, 3.178], [-4.557, 3.399, 3.178], [-1.519, 3.399, 3.178], [-10.634, 1.509, 3.866], [-7.596, 1.509, 3.866], [-4.557, 1.509, 3.866], [-1.519, 1.509, 3.866], [-12.153, 5.727, 4.196], [-9.115, 5.727, 4.196], [-6.076, 5.727, 4.196], [-3.038, 5.727, 4.196], [-10.634, 4.734, 4.484], [-7.596, 4.734, 4.484], [-4.557, 4.734, 4.484], [-1.519, 4.734, 4.484], [-12.158, 1.85, 5.041], [-9.115, 1.852, 5.034], [-6.073, 1.854, 5.034], [-3.036, 1.861, 5.041], [-10.64, 4.264, 6.254], [-7.6, 4.251, 6.245], [-4.545, 4.259, 6.254], [-1.516, 4.282, 6.267], [-6.075, 1.384, 6.807], [-3.039, 1.421, 6.821], [-12.156, 1.42, 6.826], [-9.111, 1.412, 6.818], [-7.596, 0.394, 7.114], [-10.637, 0.419, 7.137], [-4.544, 0.398, 7.127], [-1.528, 0.426, 7.179], [-6.087, 4.584, 7.378], [-3.028, 4.619, 7.399], [-12.142, 4.628, 7.412], [-9.117, 4.597, 7.408], [-9.118, 2.745, 8.121], [-12.184, 2.758, 8.133], [-6.067, 2.721, 8.113], [-3.018, 2.741, 8.165], [-4.549, 4.735, 8.782], [-10.633, 4.811, 8.806], [-7.558, 4.798, 8.79], [-1.572, 4.864, 8.845], [-1.497, 3.013, 9.557], [-7.564, 2.94, 9.572], [-4.555, 2.91, 9.575], [-10.623, 2.962, 9.624], [-7.62, 1.028, 9.895], [-4.531, 1.008, 9.904], [-4.575, 6.063, 9.978], [-10.646, 1.053, 9.949], [-6.094, 0.028, 10.047], [-9.135, 0.016, 10.082], [-1.576, 1.078, 10.078], [-0.012, 0.054, 10.156], [-12.17, 3.367, 10.697], [-9.058, 3.274, 10.701], [-6.04, 3.128, 10.757], [-3.044, 3.258, 10.836], [-4.555, 5.722, 11.797], [-10.603, 5.578, 11.854], [-7.662, 5.563, 11.753], [-1.495, 5.649, 11.921], [-2.674, 1.644, 12.141], [-9.057, 4.253, 12.492], [-12.131, 4.154, 12.645], [-5.947, 2.463, 12.732], [-3.122, 4.498, 12.747], [-10.523, 2.635, 12.895], [-8.915, 1.16, 13.104], [-6.204, 5.576, 13.146], [-11.904, 1.07, 13.4], [-1.649, 2.62, 14.131], [-4.094, 1.709, 14.296], [-7.496, 3.398, 14.523], [-4.832, 4.09, 14.668], [-6.742, 0.752, 14.596], [-10.33, 2.745, 14.843], [-11.462, 5.962, 14.903], [-1.779, 5.081, 14.897], [-2.256, 0.376, 15.66], [-9.318, 4.764, 16.012], [-12.237, 3.821, 16.182], [-6.456, 5.459, 16.244], [-5.748, 2.339, 16.285], [-8.6, 1.621, 16.277], [-2.987, 3.356, 16.317], [-11.554, 0.858, 16.513], [-11.132, 5.736, 17.843], [-10.344, 2.931, 17.72], [-1.252, 2.081, 17.915], [-3.907, 1.266, 17.867], [-6.789, 0.378, 17.89], [-1.849, 5.024, 17.976], [-4.752, 4.325, 17.909], [-7.579, 3.629, 17.786], [-11.437, 0.901, 19.582], [-12.195, 3.894, 19.44], [-2.928, 3.183, 19.586], [-5.773, 2.396, 19.497], [-8.598, 1.616, 19.439], [-2.156, 0.114, 19.432], [-6.529, 5.434, 19.506], [-9.358, 4.636, 19.537], [-11.133, 5.884, 21.058], [-10.185, 2.746, 21.206], [-1.184, 1.846, 21.209], [-3.949, 1.114, 21.118], [-6.768, 0.423, 21.029], [-1.92, 5.195, 21.145], [-4.758, 4.443, 21.148], [-7.629, 3.555, 21.243]]}}, {"contact_face": "(110)", "contact_strains_percent": [5.4, -5.4], "area_angstrom2": 55.9, "formula": "Ga48Ni20O81Sc23", "electron_barrier_eV": 0.03, "hole_barrier_eV": 4.16, "interface_energy_J_per_m2": -4.0, "rough_electron_barriers_at_the_semiconductors_upper_and_lower_faces_from_the_field_in_its_middle_eV": [0.1, -0.05], "k_mesh": [4, 4, 1], "largest_force_eV_per_angstrom": 0.079, "relaxation_settled": true, "thickest_mixed_layer_angstrom": 1.0, "contact_atoms": 43, "contact_atoms_over_3.6_angstrom_from_the_semiconductors": 19, "structure_from_the_learned_potential": {"lattice_angstrom": [[-1.519, 6.128, 0.0], [-9.115, 0.0, 0.0], [4.569, -1.948, 36.835]], "species": ["Ni", "Ni", "Ni", "Ni", "Sc", "Sc", "Sc", "Sc", "Ni", "Ni", "O", "O", "Sc", "Sc", "Sc", "Sc", "O", "O", "O", "O", "O", "O", "O", "Ga", "Ga", "Ga", "O", "O", "Ga", "Ga", "Ga", "O", "O", "O", "O", "O", "O", "Ga", "Ga", "Ga", "O", "O", "O", "Ga", "Ga", "Ga", "O", "O", "O", "O", "O", "O", "Ga", "Ga", "Ga", "O", "O", "O", "Ga", "Ga", "Ga", "O", "O", "O", "O", "O", "O", "Ga", "Ga", "Ga", "O", "O", "O", "Ga", "Ga", "Ga", "O", "O", "O", "O", "O", "O", "Ga", "Ga", "Ga", "O", "O", "O", "Ga", "Ga", "Ga", "O", "O", "O", "O", "O", "O", "Ga", "Ga", "Ga", "O", "O", "O", "Ga", "Ga", "Ga", "O", "O", "O", "O", "O", "O", "Ga", "Ga", "Ga", "O", "O", "O", "Ga", "Ga", "Ga", "O", "O", "O", "O", "O", "O", "Ga", "Ga", "Ga", "O", "Ga", "O", "Ga", "O", "Ga", "O", "O", "O", "O", "O", "Sc", "Sc", "Sc", "Sc", "O", "O", "Ni", "Sc", "Ni", "Sc", "Sc", "Ni", "Ni", "Ni", "Ni", "Sc", "Sc", "Sc", "Sc", "Ni", "Ni", "Ni", "Ni", "Sc", "Sc", "Sc", "Sc", "Ni", "Ni", "Ni", "Ni"], "cartesian_positions_angstrom": [[-4.055, 5.246, -16.01], [-3.515, 2.753, -15.842], [-8.179, 4.613, -15.108], [-7.892, 0.654, -15.465], [-1.632, 4.593, -15.554], [-6.016, 3.088, -15.103], [-4.636, 0.308, -15.257], [-1.319, 1.326, -15.242], [-4.07, 4.326, -13.945], [-6.516, 0.68, -13.705], [-4.521, 0.896, -13.243], [-1.142, 1.591, -13.177], [-8.944, 3.234, -13.015], [-3.158, 2.319, -12.695], [-6.082, 5.156, -12.342], [-0.126, -0.062, -12.162], [-1.485, 3.993, -11.998], [-4.501, 3.828, -12.016], [-7.528, 3.851, -11.806], [-7.752, 0.186, -10.78], [-1.463, 0.066, -10.698], [-4.536, -0.015, -10.628], [-3.008, 2.318, -10.3], [-1.51, 3.455, -10.182], [-4.558, 3.353, -10.171], [-7.574, 3.279, -10.05], [-9.162, 2.367, -10.003], [-6.035, 2.295, -9.936], [-6.137, 0.387, -9.624], [-3.009, 0.396, -9.538], [-9.137, 0.49, -9.397], [-7.636, 4.679, -8.846], [-4.515, 4.636, -8.86], [-1.53, 4.675, -8.819], [-4.523, 0.605, -8.149], [-7.597, 0.63, -8.144], [-1.543, 0.63, -8.132], [-6.078, 4.869, -7.409], [-9.112, 4.836, -7.404], [-3.043, 4.821, -7.404], [-3.043, 2.901, -7.249], [-9.111, 2.911, -7.19], [-6.078, 2.94, -7.187], [-4.565, 1.932, -6.823], [-7.583, 1.952, -6.791], [-1.527, 1.957, -6.792], [-1.522, 5.191, -6.283], [-7.599, 5.208, -6.279], [-4.551, 5.19, -6.283], [-7.596, 1.475, -5.046], [-4.558, 1.492, -5.059], [-1.521, 1.483, -5.048], [-1.519, 4.751, -4.484], [-7.596, 4.751, -4.484], [-4.557, 4.751, -4.484], [-9.115, 3.757, -4.196], [-6.076, 3.757, -4.196], [-3.038, 3.757, -4.196], [-9.115, 1.848, -3.866], [-6.076, 1.848, -3.866], [-3.038, 1.848, -3.866], [-1.519, 6.085, -3.178], [-7.596, 6.085, -3.178], [-4.557, 6.085, -3.178], [-7.596, 2.013, -2.462], [-4.557, 2.013, -2.462], [-1.519, 2.013, -2.462], [-7.596, 0.123, -1.775], [-4.557, 0.123, -1.775], [-1.519, 0.123, -1.775], [-9.115, 4.341, -1.445], [-6.076, 4.341, -1.445], [-3.038, 4.341, -1.445], [-7.596, 3.348, -1.156], [-4.557, 3.348, -1.156], [-1.519, 3.348, -1.156], [-9.115, 0.476, -0.616], [-6.076, 0.476, -0.616], [-3.038, 0.476, -0.616], [-7.596, 2.88, 0.616], [-4.557, 2.88, 0.616], [-1.519, 2.88, 0.616], [-9.115, 0.008, 1.156], [-6.076, 0.008, 1.156], [-3.038, 0.008, 1.156], [-9.115, 5.143, 1.445], [-6.076, 5.143, 1.445], [-3.038, 5.143, 1.445], [-9.115, 3.233, 1.775], [-6.076, 3.233, 1.775], [-3.038, 3.233, 1.775], [-9.115, 1.343, 2.462], [-6.076, 1.343, 2.462], [-3.038, 1.343, 2.462], [-7.596, 3.399, 3.178], [-4.557, 3.399, 3.178], [-1.519, 3.399, 3.178], [-7.596, 1.509, 3.866], [-4.557, 1.509, 3.866], [-1.519, 1.509, 3.866], [-9.115, 5.727, 4.196], [-6.076, 5.727, 4.196], [-3.038, 5.727, 4.196], [-7.596, 4.734, 4.484], [-4.557, 4.734, 4.484], [-1.519, 4.734, 4.484], [-9.116, 1.882, 5.036], [-6.072, 1.876, 5.048], [-3.042, 1.855, 5.066], [-7.567, 4.281, 6.278], [-4.568, 4.326, 6.305], [-1.537, 4.276, 6.266], [-9.109, 1.383, 6.772], [-6.07, 1.43, 6.806], [-3.047, 1.388, 6.824], [-7.585, 0.423, 7.143], [-1.512, 0.437, 7.211], [-4.572, 0.445, 7.25], [-9.101, 4.631, 7.343], [-3.059, 4.645, 7.425], [-6.068, 4.659, 7.472], [-9.1, 2.724, 8.091], [-6.053, 2.751, 8.139], [-3.06, 2.734, 8.143], [-1.492, 4.748, 8.754], [-7.616, 4.81, 8.842], [-4.546, 4.87, 8.98], [-1.504, 2.879, 9.416], [-7.637, 2.894, 9.468], [-4.56, 2.976, 9.569], [-7.577, 0.989, 9.899], [-10.548, 6.015, 10.017], [-1.409, 1.012, 10.039], [-7.57, 6.122, 10.126], [-4.541, 1.072, 10.253], [-4.478, 6.067, 10.561], [-6.173, 3.265, 10.655], [-2.944, 3.253, 10.687], [-9.149, 3.183, 10.729], [-1.468, 5.73, 11.89], [-7.574, 5.698, 11.986], [-0.622, 1.705, 12.032], [-2.844, 4.188, 12.403], [-6.81, 3.761, 12.433], [-4.735, 1.182, 12.643], [-4.834, 3.218, 12.926], [-7.902, 1.977, 12.993], [-2.635, 0.182, 12.97], [-9.179, 5.996, 13.5], [-2.163, 2.359, 14.374], [-4.686, 4.105, 14.745], [-8.649, 2.511, 14.882], [-7.172, 5.009, 14.983], [-1.102, 0.148, 14.76], [-5.921, 1.33, 15.191], [-3.624, 0.549, 15.097], [-1.713, 1.212, 16.96], [-1.992, 4.397, 16.384], [-6.284, 3.058, 17.101], [-5.299, 0.08, 17.183], [-7.986, 0.432, 16.371], [-8.579, 4.144, 16.784], [-3.901, 2.467, 16.55], [-4.488, 5.094, 17.256], [-3.58, 0.556, 19.628], [-3.931, 3.642, 19.182], [-8.494, 2.019, 18.66], [-9.274, 5.118, 18.951], [-1.046, -0.058, 19.29], [-1.694, 2.548, 19.551], [-6.106, 1.193, 19.287], [-6.661, 4.383, 19.3]]}, "structure_relaxed_in_r2scan": {"lattice_angstrom": [[-1.519, 6.128, 0.0], [-9.115, 0.0, 0.0], [4.595, -2.074, 36.846]], "species": ["Ni", "Ni", "Ni", "Ni", "Sc", "Sc", "Sc", "Sc", "Ni", "Ni", "O", "O", "Sc", "Sc", "Sc", "Sc", "O", "O", "O", "O", "O", "O", "O", "Ga", "Ga", "Ga", "O", "O", "Ga", "Ga", "Ga", "O", "O", "O", "O", "O", "O", "Ga", "Ga", "Ga", "O", "O", "O", "Ga", "Ga", "Ga", "O", "O", "O", "O", "O", "O", "Ga", "Ga", "Ga", "O", "O", "O", "Ga", "Ga", "Ga", "O", "O", "O", "O", "O", "O", "Ga", "Ga", "Ga", "O", "O", "O", "Ga", "Ga", "Ga", "O", "O", "O", "O", "O", "O", "Ga", "Ga", "Ga", "O", "O", "O", "Ga", "Ga", "Ga", "O", "O", "O", "O", "O", "O", "Ga", "Ga", "Ga", "O", "O", "O", "Ga", "Ga", "Ga", "O", "O", "O", "O", "O", "O", "Ga", "Ga", "Ga", "O", "O", "O", "Ga", "Ga", "Ga", "O", "O", "O", "O", "O", "O", "Ga", "Ga", "Ga", "O", "Ga", "O", "Ga", "O", "Ga", "O", "O", "O", "O", "O", "Sc", "Sc", "Sc", "Sc", "O", "O", "Ni", "Sc", "Ni", "Sc", "Sc", "Ni", "Ni", "Ni", "Ni", "Sc", "Sc", "Sc", "Sc", "Ni", "Ni", "Ni", "Ni", "Sc", "Sc", "Sc", "Sc", "Ni", "Ni", "Ni", "Ni"], "cartesian_positions_angstrom": [[-4.082, 5.264, -16.043], [-3.549, 2.724, -15.86], [-8.148, 4.67, -15.027], [-7.956, 0.634, -15.338], [-1.644, 4.55, -15.692], [-5.984, 3.119, -15.014], [-4.68, 0.348, -15.186], [-1.383, 1.243, -15.187], [-4.019, 4.349, -13.964], [-6.556, 0.814, -13.607], [-4.512, 0.947, -13.206], [-1.186, 1.569, -13.146], [-8.897, 3.19, -13.092], [-3.119, 2.375, -12.692], [-6.101, 5.179, -12.368], [-0.111, -0.092, -12.231], [-1.465, 3.968, -11.955], [-4.516, 3.86, -11.98], [-7.559, 3.885, -11.783], [-7.75, 0.178, -10.754], [-1.441, 0.06, -10.678], [-4.544, -0.029, -10.603], [-3.012, 2.314, -10.245], [-1.502, 3.442, -10.177], [-4.565, 3.355, -10.182], [-7.578, 3.288, -10.066], [-9.153, 2.373, -9.903], [-6.042, 2.302, -9.878], [-6.146, 0.386, -9.659], [-3.001, 0.394, -9.573], [-9.135, 0.483, -9.424], [-7.628, 4.678, -8.815], [-4.52, 4.632, -8.831], [-1.525, 4.662, -8.787], [-4.506, 0.605, -8.116], [-7.605, 0.62, -8.111], [-1.535, 0.621, -8.104], [-6.075, 4.879, -7.432], [-9.11, 4.847, -7.414], [-3.041, 4.833, -7.418], [-3.038, 2.915, -7.168], [-9.108, 2.93, -7.096], [-6.075, 2.951, -7.109], [-4.562, 1.932, -6.826], [-7.581, 1.948, -6.796], [-1.52, 1.952, -6.797], [-1.522, 5.202, -6.259], [-7.595, 5.217, -6.258], [-4.548, 5.192, -6.262], [-7.594, 1.491, -5.021], [-4.556, 1.507, -5.033], [-1.521, 1.497, -5.023], [-1.519, 4.751, -4.484], [-7.596, 4.751, -4.484], [-4.557, 4.751, -4.484], [-9.115, 3.757, -4.196], [-6.076, 3.757, -4.196], [-3.038, 3.757, -4.196], [-9.115, 1.848, -3.866], [-6.076, 1.848, -3.866], [-3.038, 1.848, -3.866], [-1.519, 6.085, -3.178], [-7.596, 6.085, -3.178], [-4.557, 6.085, -3.178], [-7.596, 2.013, -2.462], [-4.557, 2.013, -2.462], [-1.519, 2.013, -2.462], [-7.596, 0.123, -1.775], [-4.557, 0.123, -1.775], [-1.519, 0.123, -1.775], [-9.115, 4.341, -1.445], [-6.076, 4.341, -1.445], [-3.038, 4.341, -1.445], [-7.596, 3.348, -1.156], [-4.557, 3.348, -1.156], [-1.519, 3.348, -1.156], [-9.115, 0.476, -0.616], [-6.076, 0.476, -0.616], [-3.038, 0.476, -0.616], [-7.596, 2.88, 0.616], [-4.557, 2.88, 0.616], [-1.519, 2.88, 0.616], [-9.115, 0.008, 1.156], [-6.076, 0.008, 1.156], [-3.038, 0.008, 1.156], [-9.115, 5.143, 1.445], [-6.076, 5.143, 1.445], [-3.038, 5.143, 1.445], [-9.115, 3.233, 1.775], [-6.076, 3.233, 1.775], [-3.038, 3.233, 1.775], [-9.115, 1.343, 2.462], [-6.076, 1.343, 2.462], [-3.038, 1.343, 2.462], [-7.596, 3.399, 3.178], [-4.557, 3.399, 3.178], [-1.519, 3.399, 3.178], [-7.596, 1.509, 3.866], [-4.557, 1.509, 3.866], [-1.519, 1.509, 3.866], [-9.115, 5.727, 4.196], [-6.076, 5.727, 4.196], [-3.038, 5.727, 4.196], [-7.596, 4.734, 4.484], [-4.557, 4.734, 4.484], [-1.519, 4.734, 4.484], [-9.118, 1.872, 5.011], [-6.074, 1.867, 5.019], [-3.041, 1.849, 5.033], [-7.574, 4.288, 6.26], [-4.572, 4.312, 6.274], [-1.538, 4.281, 6.249], [-9.118, 1.399, 6.776], [-6.08, 1.441, 6.804], [-3.049, 1.404, 6.821], [-7.594, 0.428, 7.069], [-1.519, 0.432, 7.133], [-4.576, 0.444, 7.159], [-9.106, 4.642, 7.363], [-3.076, 4.644, 7.44], [-6.066, 4.664, 7.485], [-9.111, 2.744, 8.065], [-6.081, 2.761, 8.108], [-3.05, 2.746, 8.106], [-1.5, 4.78, 8.741], [-7.634, 4.837, 8.816], [-4.564, 4.87, 8.902], [-1.526, 2.902, 9.428], [-7.655, 2.909, 9.482], [-4.587, 2.99, 9.591], [-7.599, 0.998, 9.846], [-10.585, 6.044, 10.028], [-1.444, 1.033, 9.998], [-7.586, 6.154, 10.133], [-4.558, 1.096, 10.148], [-4.519, 6.116, 10.558], [-6.194, 3.302, 10.626], [-2.975, 3.316, 10.637], [-9.166, 3.184, 10.693], [-1.504, 5.736, 11.87], [-7.602, 5.714, 11.959], [-0.596, 1.742, 12.074], [-2.902, 4.164, 12.416], [-6.803, 3.782, 12.452], [-4.777, 1.146, 12.812], [-4.845, 3.222, 12.927], [-7.855, 1.996, 12.98], [-2.614, 0.202, 12.932], [-9.209, 5.963, 13.492], [-2.156, 2.386, 14.306], [-4.771, 4.117, 14.777], [-8.569, 2.464, 14.919], [-7.198, 5.068, 14.921], [-1.096, 0.232, 14.738], [-5.91, 1.348, 15.212], [-3.549, 0.577, 15.097], [-1.803, 1.172, 17.032], [-1.905, 4.4, 16.184], [-6.192, 2.973, 17.238], [-5.155, 0.024, 17.128], [-7.917, 0.377, 16.351], [-8.472, 4.103, 16.784], [-3.848, 2.53, 16.466], [-4.386, 4.963, 17.302], [-3.586, 0.439, 19.782], [-3.778, 3.586, 19.208], [-8.488, 1.923, 18.622], [-9.347, 4.974, 18.93], [-1.068, -0.092, 19.354], [-1.659, 2.35, 19.718], [-6.123, 0.903, 19.265], [-6.653, 4.393, 19.315]]}}, {"contact_face": "(110)", "contact_strains_percent": [2.4, -2.6], "area_angstrom2": 55.9, "formula": "Ga48Ni20O82Sc24", "electron_barrier_eV": -0.06, "hole_barrier_eV": 4.25, "interface_energy_J_per_m2": -3.81, "rough_electron_barriers_at_the_semiconductors_upper_and_lower_faces_from_the_field_in_its_middle_eV": [-0.18, 0.06], "k_mesh": [4, 4, 1], "largest_force_eV_per_angstrom": 0.096, "relaxation_settled": true, "thickest_mixed_layer_angstrom": 1.9, "contact_atoms": 44, "contact_atoms_over_3.6_angstrom_from_the_semiconductors": 16, "structure_from_the_learned_potential": {"lattice_angstrom": [[4.557, 6.128, 0.0], [-4.557, 6.128, 0.0], [0.454, 1.545, 36.533]], "species": ["Ni", "Sc", "Ni", "Ni", "Sc", "Sc", "Sc", "Ni", "O", "O", "Ni", "Ni", "Sc", "Sc", "Sc", "Sc", "O", "O", "O", "O", "O", "O", "Ga", "Ga", "O", "O", "Ga", "O", "Ga", "Ga", "Ga", "O", "O", "O", "O", "O", "O", "Ga", "Ga", "Ga", "O", "O", "O", "Ga", "Ga", "Ga", "O", "O", "O", "O", "O", "O", "Ga", "Ga", "Ga", "O", "O", "O", "Ga", "Ga", "Ga", "O", "O", "O", "O", "O", "O", "Ga", "Ga", "Ga", "O", "O", "O", "Ga", "Ga", "Ga", "O", "O", "O", "O", "O", "O", "Ga", "Ga", "Ga", "O", "O", "O", "Ga", "Ga", "Ga", "O", "O", "O", "O", "O", "O", "Ga", "Ga", "Ga", "O", "O", "O", "Ga", "Ga", "Ga", "O", "O", "O", "O", "O", "O", "Ga", "Ga", "Ga", "O", "O", "O", "Ga", "Ga", "Ga", "O", "O", "O", "O", "O", "O", "Ga", "Ga", "Ga", "Ga", "O", "Ga", "O", "O", "Ga", "O", "O", "O", "O", "O", "O", "Sc", "Sc", "Sc", "Sc", "Ni", "Ni", "O", "O", "Sc", "Sc", "Ni", "Ni", "Sc", "Sc", "Ni", "Ni", "Ni", "Ni", "Ni", "Ni", "Sc", "Sc", "Sc", "Sc", "Ni", "Ni", "Ni", "Ni", "Sc", "Sc", "Sc", "Sc"], "cartesian_positions_angstrom": [[0.086, 3.368, -15.077], [2.41, 7.969, -15.109], [0.254, 9.458, -15.06], [0.313, 6.363, -15.006], [-2.182, 4.946, -14.843], [-2.215, 7.885, -14.97], [2.461, 4.814, -14.742], [0.042, 0.427, -14.725], [-1.276, 9.274, -13.846], [-1.184, 6.462, -13.65], [-2.652, 3.249, -13.086], [2.398, 6.741, -12.991], [-0.238, 8.066, -12.618], [0.121, 5.199, -12.494], [-0.128, 2.336, -12.653], [0.081, 11.582, -12.124], [1.335, 3.683, -11.959], [-1.33, 3.858, -11.821], [0.3, 9.721, -11.599], [3.123, 6.169, -10.856], [-3.167, 6.267, -10.803], [-0.016, 6.424, -10.878], [1.548, 3.329, -10.179], [-1.525, 3.33, -10.059], [-0.0, 2.299, -10.041], [-1.517, 8.415, -10.016], [0.061, 9.324, -9.8], [1.616, 8.372, -9.75], [-1.586, 6.527, -9.629], [1.567, 6.489, -9.639], [-0.002, 0.456, -9.448], [1.51, 4.681, -8.933], [-1.537, 4.721, -8.882], [0.011, 10.806, -8.762], [-0.004, 6.736, -8.195], [-3.036, 6.758, -8.152], [3.056, 6.715, -8.143], [-0.005, 4.881, -7.439], [3.053, 4.86, -7.374], [-3.041, 4.876, -7.357], [-0.015, 2.941, -7.253], [-1.502, 9.056, -7.226], [1.505, 9.072, -7.142], [-3.043, 8.108, -6.82], [3.031, 8.08, -6.815], [-0.0, 8.029, -6.813], [-1.508, 5.213, -6.282], [0.001, 11.375, -6.251], [1.513, 5.179, -6.299], [3.039, 7.614, -5.063], [-0.003, 7.596, -5.056], [-3.039, 7.635, -5.071], [-1.519, 4.751, -4.484], [0.0, 10.878, -4.484], [1.519, 4.751, -4.484], [-1.519, 9.885, -4.196], [0.0, 3.757, -4.196], [1.519, 9.885, -4.196], [-1.519, 7.976, -3.866], [0.0, 1.848, -3.866], [1.519, 7.976, -3.866], [-1.519, 6.085, -3.178], [0.0, 12.213, -3.178], [1.519, 6.085, -3.178], [3.038, 8.141, -2.462], [0.0, 8.141, -2.462], [-3.038, 8.141, -2.462], [3.038, 6.251, -1.775], [0.0, 6.251, -1.775], [-3.038, 6.251, -1.775], [3.038, 4.341, -1.445], [0.0, 4.341, -1.445], [-3.038, 4.341, -1.445], [-1.519, 3.348, -1.156], [0.0, 9.476, -1.156], [1.519, 3.348, -1.156], [-1.519, 6.604, -0.616], [0.0, 0.476, -0.616], [1.519, 6.604, -0.616], [-1.519, 2.88, 0.616], [0.0, 9.008, 0.616], [1.519, 2.88, 0.616], [-1.519, 6.136, 1.156], [0.0, 0.008, 1.156], [1.519, 6.136, 1.156], [3.038, 5.143, 1.445], [0.0, 5.143, 1.445], [-3.038, 5.143, 1.445], [-1.519, 9.361, 1.775], [0.0, 3.233, 1.775], [1.519, 9.361, 1.775], [-1.519, 7.471, 2.462], [0.0, 1.343, 2.462], [1.519, 7.471, 2.462], [-1.519, 3.399, 3.178], [0.0, 9.527, 3.178], [1.519, 3.399, 3.178], [3.038, 7.636, 3.866], [0.0, 7.636, 3.866], [-3.038, 7.636, 3.866], [3.038, 5.727, 4.196], [0.0, 5.727, 4.196], [-3.038, 5.727, 4.196], [-1.519, 4.734, 4.484], [0.0, 10.861, 4.484], [1.519, 4.734, 4.484], [-1.512, 8.005, 5.068], [-0.004, 1.85, 5.074], [1.515, 7.99, 5.067], [-1.525, 4.248, 6.253], [-0.007, 10.434, 6.301], [1.533, 4.265, 6.277], [1.513, 7.544, 6.82], [-1.509, 7.568, 6.824], [-0.006, 1.383, 6.83], [-3.02, 6.551, 7.186], [3.017, 6.548, 7.259], [-0.001, 6.544, 7.246], [-0.006, 4.582, 7.348], [-3.029, 4.629, 7.381], [3.038, 4.613, 7.429], [-0.029, 2.735, 8.145], [1.51, 8.899, 8.145], [-1.491, 8.876, 8.207], [-1.511, 4.807, 8.768], [1.499, 4.729, 8.835], [-0.041, 10.985, 8.964], [-1.482, 2.954, 9.517], [0.002, 9.137, 9.557], [1.456, 2.968, 9.708], [-1.514, 6.256, 9.834], [-3.071, 7.206, 9.872], [1.478, 6.107, 9.972], [0.036, 7.25, 10.017], [2.972, 7.186, 10.092], [-0.011, 0.106, 10.226], [1.58, 9.355, 10.73], [-0.078, 3.22, 10.815], [-1.568, 9.29, 10.933], [-1.507, 5.884, 11.646], [1.618, 5.726, 11.8], [0.098, 11.796, 12.008], [1.848, 7.751, 12.297], [-2.73, 4.499, 12.347], [-1.304, 7.686, 12.524], [3.08, 4.546, 12.56], [-0.651, 2.878, 12.664], [0.05, 5.304, 12.988], [0.245, 9.07, 12.911], [1.648, 1.963, 13.594], [0.448, 0.445, 14.49], [0.738, 3.44, 14.806], [-1.698, 4.838, 14.798], [-1.654, 1.974, 14.818], [0.508, 9.487, 14.927], [0.642, 6.404, 15.055], [2.941, 4.983, 15.142], [-1.675, 7.899, 15.205], [0.616, 4.886, 17.136], [0.497, 7.998, 17.091], [0.553, 11.121, 17.034], [0.586, 1.832, 16.94], [-1.797, 6.384, 17.138], [-1.726, 9.526, 17.223], [2.9, 6.519, 17.182], [-1.695, 3.38, 17.079], [-1.867, 5.022, 19.39], [-1.819, 7.961, 19.382], [2.725, 4.92, 19.417], [2.679, 7.859, 19.442], [-4.068, 6.495, 19.41], [0.488, 3.345, 19.286], [0.484, 6.437, 19.348], [0.549, 9.528, 19.281]]}, "structure_relaxed_in_r2scan": {"lattice_angstrom": [[4.557, 6.128, 0.0], [-4.557, 6.128, 0.0], [0.361, 1.542, 36.682]], "species": ["Ni", "Sc", "Ni", "Ni", "Sc", "Sc", "Sc", "Ni", "O", "O", "Ni", "Ni", "Sc", "Sc", "Sc", "Sc", "O", "O", "O", "O", "O", "O", "Ga", "Ga", "O", "O", "Ga", "O", "Ga", "Ga", "Ga", "O", "O", "O", "O", "O", "O", "Ga", "Ga", "Ga", "O", "O", "O", "Ga", "Ga", "Ga", "O", "O", "O", "O", "O", "O", "Ga", "Ga", "Ga", "O", "O", "O", "Ga", "Ga", "Ga", "O", "O", "O", "O", "O", "O", "Ga", "Ga", "Ga", "O", "O", "O", "Ga", "Ga", "Ga", "O", "O", "O", "O", "O", "O", "Ga", "Ga", "Ga", "O", "O", "O", "Ga", "Ga", "Ga", "O", "O", "O", "O", "O", "O", "Ga", "Ga", "Ga", "O", "O", "O", "Ga", "Ga", "Ga", "O", "O", "O", "O", "O", "O", "Ga", "Ga", "Ga", "O", "O", "O", "Ga", "Ga", "Ga", "O", "O", "O", "O", "O", "O", "Ga", "Ga", "Ga", "Ga", "O", "Ga", "O", "O", "Ga", "O", "O", "O", "O", "O", "O", "Sc", "Sc", "Sc", "Sc", "Ni", "Ni", "O", "O", "Sc", "Sc", "Ni", "Ni", "Sc", "Sc", "Ni", "Ni", "Ni", "Ni", "Ni", "Ni", "Sc", "Sc", "Sc", "Sc", "Ni", "Ni", "Ni", "Ni", "Sc", "Sc", "Sc", "Sc"], "cartesian_positions_angstrom": [[0.105, 3.449, -15.237], [2.393, 8.029, -15.259], [0.265, 9.552, -15.136], [0.298, 6.384, -15.105], [-2.107, 4.97, -14.928], [-2.194, 7.908, -15.103], [2.482, 4.854, -14.887], [0.011, 0.47, -14.806], [-1.322, 9.314, -13.96], [-1.193, 6.502, -13.714], [-2.682, 3.315, -13.111], [2.368, 6.836, -13.245], [-0.253, 8.15, -12.766], [0.172, 5.276, -12.512], [-0.123, 2.487, -12.944], [-0.039, 11.685, -12.107], [1.316, 3.702, -11.938], [-1.331, 3.903, -11.868], [0.213, 9.785, -11.636], [3.138, 6.116, -10.68], [-3.187, 6.251, -10.757], [-0.011, 6.419, -10.846], [1.516, 3.319, -10.176], [-1.526, 3.333, -10.132], [-0.016, 2.325, -9.888], [-1.541, 8.423, -9.931], [0.039, 9.348, -9.866], [1.598, 8.399, -9.76], [-1.597, 6.516, -9.674], [1.56, 6.503, -9.624], [-0.008, 0.463, -9.416], [1.5, 4.67, -8.88], [-1.535, 4.71, -8.88], [0.016, 10.77, -8.717], [0.004, 6.73, -8.157], [-3.044, 6.74, -8.105], [3.053, 6.713, -8.075], [-0.002, 4.875, -7.459], [3.047, 4.855, -7.381], [-3.038, 4.866, -7.379], [-0.007, 2.952, -7.133], [-1.506, 9.058, -7.126], [1.512, 9.071, -7.072], [-3.041, 8.091, -6.812], [3.036, 8.079, -6.802], [0.004, 8.029, -6.816], [-1.508, 5.206, -6.267], [0.003, 11.364, -6.23], [1.512, 5.187, -6.27], [3.039, 7.623, -5.025], [-0.002, 7.609, -5.028], [-3.038, 7.634, -5.034], [-1.519, 4.751, -4.484], [0.0, 10.878, -4.484], [1.519, 4.751, -4.484], [-1.519, 9.885, -4.196], [0.0, 3.757, -4.196], [1.519, 9.885, -4.196], [-1.519, 7.976, -3.866], [0.0, 1.848, -3.866], [1.519, 7.976, -3.866], [-1.519, 6.085, -3.178], [0.0, 12.213, -3.178], [1.519, 6.085, -3.178], [3.038, 8.141, -2.462], [0.0, 8.141, -2.462], [-3.038, 8.141, -2.462], [3.038, 6.251, -1.775], [0.0, 6.251, -1.775], [-3.038, 6.251, -1.775], [3.038, 4.341, -1.445], [0.0, 4.341, -1.445], [-3.038, 4.341, -1.445], [-1.519, 3.348, -1.156], [0.0, 9.476, -1.156], [1.519, 3.348, -1.156], [-1.519, 6.604, -0.616], [0.0, 0.476, -0.616], [1.519, 6.604, -0.616], [-1.519, 2.88, 0.616], [0.0, 9.008, 0.616], [1.519, 2.88, 0.616], [-1.519, 6.136, 1.156], [0.0, 0.008, 1.156], [1.519, 6.136, 1.156], [3.038, 5.143, 1.445], [0.0, 5.143, 1.445], [-3.038, 5.143, 1.445], [-1.519, 9.361, 1.775], [0.0, 3.233, 1.775], [1.519, 9.361, 1.775], [-1.519, 7.471, 2.462], [0.0, 1.343, 2.462], [1.519, 7.471, 2.462], [-1.519, 3.399, 3.178], [0.0, 9.527, 3.178], [1.519, 3.399, 3.178], [3.038, 7.636, 3.866], [0.0, 7.636, 3.866], [-3.038, 7.636, 3.866], [3.038, 5.727, 4.196], [0.0, 5.727, 4.196], [-3.038, 5.727, 4.196], [-1.519, 4.734, 4.484], [0.0, 10.861, 4.484], [1.519, 4.734, 4.484], [-1.513, 7.989, 5.038], [-0.004, 1.836, 5.043], [1.517, 7.973, 5.04], [-1.527, 4.232, 6.228], [-0.002, 10.405, 6.27], [1.535, 4.241, 6.249], [1.517, 7.526, 6.82], [-1.51, 7.544, 6.817], [-0.004, 1.369, 6.825], [-3.022, 6.516, 7.092], [3.024, 6.511, 7.171], [0.001, 6.511, 7.144], [-0.005, 4.554, 7.355], [-3.033, 4.596, 7.396], [3.045, 4.578, 7.43], [-0.039, 2.724, 8.101], [1.521, 8.871, 8.121], [-1.478, 8.853, 8.165], [-1.514, 4.794, 8.743], [1.516, 4.712, 8.803], [-0.022, 10.939, 8.914], [-1.483, 2.926, 9.532], [0.006, 9.104, 9.603], [1.478, 2.939, 9.707], [-1.516, 6.24, 9.839], [-3.082, 7.173, 9.772], [1.511, 6.085, 9.971], [0.053, 7.195, 9.915], [3.012, 7.148, 10.012], [0.011, 0.054, 10.219], [1.581, 9.307, 10.738], [-0.057, 3.222, 10.763], [-1.546, 9.225, 10.899], [-1.55, 5.87, 11.619], [1.63, 5.676, 11.769], [0.131, 11.687, 11.948], [1.81, 7.701, 12.358], [-2.648, 4.434, 12.435], [-1.342, 7.618, 12.638], [3.096, 4.494, 12.577], [-0.582, 2.76, 12.607], [0.017, 5.294, 12.962], [0.212, 9.028, 12.965], [1.532, 2.039, 13.531], [0.438, 0.474, 14.517], [0.611, 3.48, 14.791], [-1.77, 5.038, 14.88], [-1.718, 2.016, 14.796], [0.484, 9.524, 14.975], [0.62, 6.451, 15.081], [2.908, 4.977, 15.118], [-1.772, 7.976, 15.21], [0.581, 4.924, 17.134], [0.525, 8.031, 17.136], [0.561, 11.161, 17.061], [0.558, 1.915, 17.014], [-1.791, 6.463, 17.157], [-1.745, 9.578, 17.214], [2.922, 6.553, 17.143], [-1.723, 3.439, 17.114], [-1.786, 5.064, 19.398], [-1.705, 7.995, 19.398], [2.803, 4.975, 19.416], [2.762, 7.93, 19.406], [-4.012, 6.543, 19.461], [0.521, 3.4, 19.338], [0.544, 6.491, 19.372], [0.52, 9.591, 19.314]]}}], "notes_on_the_results": {"notes": ["in cells 1, 2, 3 and 4 one or more of the contact's atoms have at least four O neighbours, as in their oxide, which the mixed layer's thickness can miss; the barrier is that of this reacted interface", "in cells 2, 3 and 4 the two interfaces together hold much more O than the semiconductor's formula gives, as the search could add and remove atoms; a real contact with less O to draw on could have another barrier", "at electron barriers under 0.31 eV the Fermi level is inside r²SCAN's own conduction band, whose electrons may hold the barrier up", "in 2 of its 4 cells the two crystals have mixed, so the interface isn't abrupt: the barrier there is that of the mixed layer found, and not of the contact's own crystal and face, and the interface energy includes the heat of that reaction, as far as this thin cell and short search let it go", "the search could add or remove atoms at the chemical potentials given, as if from a reservoir, and the interface energy includes what that gained; had the two crystals been their only source, with pure elements left over, the same cells would give −1.32 J/m², or less if those elements reacted in turn", "the valence edge is the highest level on the k-mesh, without spin–orbit coupling, so the gap and the hole barrier may be a little over this method's converged values"]}, "run_times": ["structure search with the learned potential PET-MAD, 4 runs (172 to 243 atoms): 571 to 1,004 s each on 16 vCPUs (AMD EPYC, Intel Xeon).", "r²SCAN relaxation, 4 runs (172 to 243 atoms): 218 to 801 s each on 16 vCPUs (AMD EPYC, Intel Xeon).", "r²SCAN single point (237 atoms): 1,157 s on 16 vCPUs (AMD EPYC).", "r²SCAN single point, 3 runs (172 to 243 atoms): 163 to 346 s each on 16 vCPUs (AMD EPYC)."]}